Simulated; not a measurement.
{"formula": "NaBiO3", "space_group": "R-3", "property": "large polarons", "method": {"name": "r²SCAN, by Fröhlich's model and Feynman's solution of it, from the band masses, the Born charges and the vibrations at Γ", "program": "dft", "known_error": "In our tests on six simple semiconductors and halides, the electrons' coupling lay within 20% of the value that follows from measurements in five (listed by Devreese, arXiv:cond-mat/0004497) and was half of it in CuCl (whose measured phonon we took from memory), and holes, edges of d or f bands and compounds of Pb, Bi or Po weren't tested."}, "notes": ["Spin–orbit coupling is left out. Where an edge is made of the levels of Bi, other than s levels, it can change that carrier's mass severalfold, and the other values change with the mass.", "Masses are in electron masses, at the polar phonons' energy from each band edge, and α is the Fröhlich coupling. The model leaves out short-range forces, which can trap a carrier whatever its α.", "Here k is in the reciprocal vectors of the cell that is given.", "The remaining notes are on the crystal's structure and ground state.", "The gap in r²SCAN is typically 20 to 30% too narrow, by our tests."], "structure": {"cell": {"a": 5.586, "c": 15.893}, "sites": [["Na", "6c", 0, 0, 0.1388], ["Bi", "6c", 0, 0, 0.3433], ["O", "18f", 0.0169, 0.3869, 0.9254]], "relaxed_in": "r²SCAN", "starting_structure": "a measured one from the Crystallography Open Database"}, "values": {"electron_frohlich_coupling": 1.45, "electron_polaron_binding_meV": 83, "electron_polaron_mass_m_e": 0.51, "hole_frohlich_coupling": null, "hole_polaron_binding_meV": null, "hole_polaron_mass_m_e": null, "mean_longitudinal_polar_phonon_meV": 57}, "ground_state": {"method": "r²SCAN", "program": "dft", "energy_above_hull_meV_per_atom": 0, "magnetic_order": "none"}, "notes_on_the_results": {"notes": ["ε∞ is 4.01 and ε₀ is 9.60, and 1/ε∞ − 1/ε₀, as a mean over directions, is 0.146. The longitudinal polar modes that screen most lie between 36 and 72 meV.", "Electrons, at Γ: the conductivity mass is 0.39, and α uses ⟨√m⟩² = 0.40. Summed over the polar modes, α is 1.45, and with a mean phonon of 56 meV the length √(ħ/2mω) is 13.0 Å. The polaron is bound by 83.5 meV, and its mass is 0.51.", "Holes, at a point near k = (0.55, −0.37, 0.37): the conductivity mass is 6.6, and α uses ⟨√m⟩² = 8.2. Summed over the polar modes, α is 6.65, and with a mean phonon of 56 meV the length √(ħ/2mω) is 2.9 Å. The polaron is bound by 427 meV, and its mass is 110. By direction and band, the masses run from about 4.4 to 13 or more, so one mass stands for them only roughly. The polaron's binding and mass are unsure, since so strongly coupled a carrier may well trap itself and hop, which a large polaron's model doesn't describe. None of these numbers for the holes counts as a value, since in r²SCAN another valley at a point near k = (0.19, 0.09, 0.69), or a flat stretch of the band, lies within 0.05 eV of their edge, and the model leaves that out."]}, "run_times": {"this_property": ["r²SCAN DFPT Γ-point phonons, permittivity and Born charges with their ground state (10 atoms, 100 k-points, further k-points of its own for the field's response): 55 s on 4 vCPUs (AMD EPYC 9R45).", "r²SCAN single point with band energies (10 atoms, 4×4×4 k-mesh, bands at 77 k-points): 10 s on 4 vCPUs (AMD EPYC).", "r²SCAN single point with band energies (10 atoms, 4×4×4 k-mesh, bands at 393 k-points): 6 s on 16 vCPUs (AMD EPYC).", "r²SCAN single point with band energies, 3 runs (10 atoms, 4×4×4 k-mesh): from 6 s (bands at 1 k-point) to 7 s (bands at 19 k-points) on 4 vCPUs (Intel Xeon), summing to 19 s.", "Together these used 7.2 vCPU-minutes."]}}